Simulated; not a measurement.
{"formula": "Pd4CuTe", "space_group": "Cmcm", "property": "plasma frequency and Fermi velocity", "method": {"name": "r²SCAN", "program": "The DFT code and BoltzTraP2 26.3.1", "known_error": "In our tests on 28 metals, its plasma frequencies missed the measured ones by 13% in the median and were mostly too high, most of all in the magnets Fe and FeSn, at 1.7 and 2.6 times the measured."}, "notes": ["BoltzTraP2 interpolated the bands from 9178 irreducible k-points. The sums over the Fermi surface are at 300 K, without spin–orbit coupling. The plasma frequency is Drude's, unscreened. All electrons are taken to have one mean free path λ, which isn't calculated. Correlations that make electrons heavier are left out."], "values": {"plasma_frequency_eV": 3.39, "rms_fermi_velocity_1e5_m_per_s": 3.22, "resistivity_times_mean_free_path_1e-16_ohm_m2": 15.8, "lowest_plasma_frequency_eV": 3.03, "highest_plasma_frequency_eV": 3.79, "resistivity_times_mean_free_path_along_best_axis_1e-16_ohm_m2": 12.9, "resistivity_times_mean_free_path_along_worst_axis_1e-16_ohm_m2": 19.7}, "structure": {"cell": {"a": 4.065, "b": 12.255, "c": 7.502}, "sites": [["Pd", "4a", 0, 0, 0], ["Pd", "4c", 0, 0.1619, 0.25], ["Pd", "8f", 0, 0.3407, 0.0082], ["Cu", "4c", 0, 0.5133, 0.25], ["Te", "4c", 0, 0.8314, 0.25]], "relaxed_in": "r²SCAN", "starting_structure": "a calculated one from the Alexandria database"}, "ground_state": {"method": "r²SCAN", "program": "dft", "energy_above_hull_meV_per_atom": 46, "magnetic_order": "none"}, "notes_on_the_results": {"notes": ["The plasma frequency is 3.79 eV along c, 3.29 along a and 3.03 along b, with a root mean square of 3.39. On their own k-mesh, these sums have 0.66 states per eV and atom at the Fermi level.", "The resistivity times λ is 12.9 × 10⁻¹⁶ Ω m² along c, 16.2 along a and 19.7 along b, with a harmonic mean of 15.8."]}, "run_times": {"this_property": ["r²SCAN single point with band energies, 27 runs (12 atoms, 240 k-points): from 14 s (bands at 320 k-points) to 57 s (bands at 765 k-points) on 16 vCPUs, summing to 13 min.", "BoltzTraP2, band interpolation and Boltzmann transport, 4 runs (12 atoms, 6 bands): from 2 s (83 irreducible k-points) to 9 s (1,326 irreducible k-points) on 4 vCPUs (AMD EPYC), summing to 17 s.", "BoltzTraP2, band interpolation and Boltzmann transport, 2 runs (12 atoms, 6 bands): 32 s (3,312 irreducible k-points) and 4.7 min (9,178 irreducible k-points) on 32 vCPUs (AMD EPYC).", "Together these used 6.3 vCPU-hours."]}}